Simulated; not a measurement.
{"formula": "Ca3CuGe2", "space_group": "Pnma", "property": "orbital make-up of the electronic states", "method": {"name": "r²SCAN, with Löwdin's projections of the states", "program": "our DFT code", "known_error": "In our tests on 61 crystals, our DFT code and VASP agreed within 0.05 eV on a centre and 1 point on a share nine times in ten, but another choice of orbitals often changes a share by 10 to 60% of itself, and typically moves a centre by 0.1 eV, or by 0.3 for an early metal's d and 0.7 for a metal's p."}, "notes": ["Our DFT code projects the states on free atoms' orbitals, made orthogonal by Löwdin's method, and our own script averages over energy, so counts and shares are approximate.", "A shell's centre is the mean energy of the middle 80% of its filled states, over all its element's atoms, and its marks are the means around their 10% and 90% points. Its count includes its share of the bonds, so a formally empty shell has one too.", "Energies are from the Fermi level, and states are counted down to −12 eV, or −17 for Ge 4s and Ge 4p. A shell may have gaps between its marks, so its centre is a mean and needn't be a level. Weight in a distant band can pull a mark far out, and the centre too.", "Densities of states are of both spins, and are converged to about 5%, except beside narrow peaks and in dips. Those at the Fermi level are averaged over about 0.1 eV, so beside a steep edge they take in its tail.", "The rest of the states lies in shells that aren't named, such as most elements' outer s, or in no orbital, as between the atoms. Most metals' empty p shells aren't projected on, so their neighbours' counts and shares take in part of that weight.", "The empty d shell of Ca is projected on for the shares, and not for the counts.", "The d shell of Ca is wide enough to take in part of the neighbours' states, so its weight at the Fermi level can be too high."], "structure": {"cell": {"a": 11.813, "b": 4.179, "c": 11.997}, "sites": [["Ca", "4c", 0.0562, 0.25, 0.1239], ["Ca", "4c", 0.2075, 0.25, 0.8032], ["Ca", "4c", 0.3829, 0.25, 0.0558], ["Cu", "4c", 0.1297, 0.25, 0.3703], ["Ge", "4c", 0.3019, 0.25, 0.4864], ["Ge", "4c", 0.4696, 0.25, 0.8142]], "relaxed_in": "r²SCAN", "starting_structure": "a calculated one from the Alexandria database"}, "values": {"filled_shells": {"Cu 3d": {"electrons_per_atom": 9.8, "centre_eV": -2.99, "lower_mark_eV": -3.3, "upper_mark_eV": -2.2}, "Ge 4s": {"electrons_per_atom": 1.7, "centre_eV": -7.86, "lower_mark_eV": -8.6, "upper_mark_eV": -4.7}, "Ge 4p": {"electrons_per_atom": 4.1, "centre_eV": -1.43, "lower_mark_eV": -3.4, "upper_mark_eV": -0.2}}, "states_at_the_fermi_level_per_eV_per_atom": 0.61, "mean_states_per_eV_per_atom_in_ranges_from_the_fermi_level": {"−1.5 to 0 eV": 0.73, "−0.3 to 0 eV": 0.88, "0 to 0.3 eV": 0.27, "0 to 1.5 eV": 0.35}, "shares_at_the_fermi_level_percent": {"Ge 4p": 61, "Ca 3d": 26, "Cu 3d": 7, "the rest": 6}, "states_at_the_fermi_level_per_eV_per_atom_of_its_element": {"Ca 3d": 0.31, "Cu 3d": 0.24, "Ge 4s": 0.008, "Ge 4p": 1.12}}, "ground_state": {"method": "r²SCAN", "program": "our DFT code", "energy_above_hull_meV_per_atom": 35, "magnetic_order": "none"}, "notes_on_the_results": {"notes": ["Within 1.5 eV of the Fermi level the density of states, per eV and atom and averaged over about 0.1 eV, is highest (0.92) at −0.15 eV. It stays above half of that from −1.28 to +0.08 eV. Within 1.5 eV of the Fermi level it is lowest (0.12) at +0.45 eV."]}, "run_times": {"this_property": ["Our DFT code, r²SCAN single point with density of states, 2 runs (24 atoms, 81 k-points, 576-point k-mesh for the density of states): 2.7 to 2.8 min each on 16 vCPUs (Intel Xeon).", "Of these, the runs added for the analysis of the shells (methods run: r²SCAN) used 43 vCPU-minutes.", "Of these, the runs added for the analysis of the Fermi level (methods run: r²SCAN) used 44 vCPU-minutes.", "A calculation may also rest on runs that weren't added for it."]}}